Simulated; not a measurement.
{"property": "adsorption energy", "adsorbate": "MeCN", "adsorbate_name": "acetonitrile", "adsorbate_formula": "C2H3N", "surface": "bare Cu(111)", "series": ["Adsorption of MeCN on the metals, nitrides and oxides that meet in selective deposition, changing the surface"], "definition": "The energy of the slab with one adsorbate, less those of the relaxed clean slab and the free adsorbate, so that a negative one means binding. It has no zero-point, thermal or spin–orbit term.", "method": "Plane-wave PAW DFT, with a dipole correction and Gaussian smearing of 0.2 eV, extrapolated to none. r²SCAN+rVV10 relaxed the slabs at a cutoff of 570 eV with a shifted 2×2 mesh, and their energies are single points with a shifted 4×4 mesh. rev-vdW-DF2 and vdW-DF2 each relaxed the lowest structure and its references again, with no search of its own (so a looser form may be lower in it) and with the slab scaled to its own lattice, at 510 eV (570 for vdW-DF2). The free adsorbate is in a box, at Γ with 0.01 eV of smearing. The DFT code's cutoffs are the middle of a smooth edge, and its single points have its search for lower electronic states. The slab's runs have no spin.", "slab": "The slab was cut from the bulk crystal, with 4 atomic layers. The lowest 2 are held at the bulk's places. Its cell has 64 Cu, and one adsorbate on one side, which is 1.14 per nm².", "search": "The learned potential PET-MAD with D3 and another learned potential proposed poses from 208 starts and 48 further moves. DFT took a few steps in 10 trials, and went on to relax 4. The search was for the whole molecule, and didn't look for its reactions, whose products may lie much lower. Starts were put in contact, so a barrier may lie between the gas and a structure here.", "known_errors": "Against 16 measured energies of NH₃ and small organic molecules on Cu, Ag, Au and Pt, r²SCAN+rVV10 failed our check. It missed them by 0.22 eV on average (31% of their mean), always binding too strongly, and changes between like cases by 0.22 eV (42%). The other methods' errors in the energies were 11% in rev-vdW-DF2, 34% in vdW-DF2 and 55% in RPBE (4 cases). Against the RPA on its own structures, on Cu, Ru, Mo and TiN, r²SCAN+rVV10 bound molecules more strongly by 0.42 eV on average (44%, in 38 cases), and atoms and radicals by 0.45 eV (12%, in 17). rev-vdW-DF2 did so by 21% and 13%. In 70 random cases, two searches that were at least as thorough as this one differed by over 0.05 eV in five (by up to 1.2 eV, or about 50%), and in a sixth only one of them found a minimum with the molecule whole. So a lower structure is missed in a few per cent or more. In 25 cases, 1.3 to 2 times the area moved the energy by 0.02 eV on average (1%), and 0.19 at most. On ten metallic faces two more held layers moved CO's and O's energies by 0.06 eV on average (2%), and by 0.13 at most.", "adsorption_energy_eV": {"r²SCAN+rVV10": -0.62, "rev-vdW-DF2": -0.48, "vdW-DF2": -0.29}, "agreement": "The 3 functionals agree on the sign. They span 0.33 eV, or 53% of r²SCAN+rVV10's value.", "log10_of_the_desorption_rate_per_s": {"about": "Only an estimate, which takes the binding energy for the barrier. Its prefactor of 1e16 per second is assumed, and could be off by two or three powers of ten. Each 0.1 eV of error in the energy is about another, and r²SCAN+rVV10 mostly binds too strongly, so the true rate is probably higher, and may lie outside the range. A reaction may come first.", "150 °C": {"r²SCAN+rVV10": 9, "range_over_the_functionals": [9, 13]}, "300 °C": {"r²SCAN+rVV10": 11, "range_over_the_functionals": [11, 13]}}, "in_r²SCAN+rVV10": {"geometry": {"about": "A bond here is a distance within 0.4 Å of the sum of two covalent radii, or 0.3 Å with H.", "binding": "Its N is bonded to 1 Cu of the surface.", "bonds_to_the_surface": {"adsorbate N (which had bonds to 1 C) to surface Cu": {"ang": [1.98], "bond_index_ICOBI": [0.19]}}, "height_of_its_lowest_N_over_the_outermost_Cu_ang": 2.04, "its_most_changed_bonds_free_and_adsorbed_ang": {"C–C": [[1.448, 1.439]], "C–H": [[1.09, 1.094], [1.09, 1.091], [1.09, 1.09]], "C–N": [[1.152, 1.155]]}, "largest_move_in_the_slab_but_for_H_ang": {"Cu": 0.13}, "shortest_distance_to_its_periodic_images_ang": 7.93}, "parts_of_the_energy_eV": {"straining_the_slab": 0.07, "straining_the_adsorbate": 0.03, "joining_the_two_in_those_shapes": -0.72}, "rVV10's_term_within_the_whole_eV": -0.23, "bader_charges_e": {"net_on_the_adsorbate's_atoms": -0.01, "at_its_closest_bonds_before_and_after": {"adsorbate N (which had bonds to 1 C)": [-1.26, -1.35], "surface Cu": [-0.03, 0.2]}}, "dipole_of_the_free_adsorbate_debye": 4.12, "work_function_clean_and_covered_eV": [4.93, 3.35], "d_band_centre_of_the_clean_site_from_the_fermi_level_eV": {"Cu": -2.6}, "vibrations": {"about": "Harmonic and unscaled. The slab is fixed but for atoms bonded to the adsorbate (unless 6.5 or more times as heavy as their partner), so some modes are partly the slab's. The zero-point change is with all of it fixed. The adsorbed list has only modes with over 12% of their kinetic energy on the adsorbate. Modes against the surface are rough, and those under 100 cm⁻¹ aren't listed.", "free_per_cm": [3125, 3123, 3046, 2342, 1467, 1466, 1396, 1050, 1050, 937, 379, 379], "adsorbed_per_cm": [3120, 3097, 3019, 2303, 1449, 1446, 1384, 1043, 1028, 954, 374, 352, 249, 115, 107], "change_of_zero_point_energy_on_adsorption_eV": 0.02}, "other_relaxed_structures": [{"binding": "Its N is bonded to 3 Cu of the surface; 1 of its C is bonded to 3 Cu of the surface.", "closest_bonds": ["adsorbate N (which had bonds to 1 C) to surface Cu, 1.96 Å", "adsorbate C (which had bonds to 1 C and 1 N) to surface Cu, 2.13 Å"], "energy_from_the_same_zero_eV": -0.57}], "structure": {"about": "In Å, from the slab's nearest atom, with z along the outward normal.", "cell_ang": [[10.07, 0.0, 0.0], [-5.035, 8.721, 0.0], [0.0, 0.0, 27.0]], "adsorbate": ["C -1.76 1.54 3.74", "C -0.96 0.84 2.77", "N -0.38 0.33 1.91", "H -1.30 2.50 3.97", "H -2.75 1.71 3.31", "H -1.86 0.95 4.65"], "nearest_atoms_of_the_slab": ["Cu 0.00 0.00 0.00", "Cu -1.28 2.22 -0.17", "Cu -2.56 0.00 -0.17", "Cu 1.27 2.21 -0.16", "Cu -1.28 -2.20 -0.15", "Cu 2.54 0.00 -0.14", "Cu -3.79 2.19 -0.14", "Cu 1.27 -2.19 -0.14", "Cu -1.25 0.72 -2.14", "Cu -2.53 4.37 -0.13"]}}, "as_the_other_functionals_relaxed_it": {"rev-vdW-DF2": {"lattice_longer_by_percent": 1.3, "bond_from_its_N_to_Cu_ang": 1.99}, "vdW-DF2": {"lattice_longer_by_percent": 5.4, "bond_from_its_N_to_Cu_ang": 2.18}}, "orbital_levels_from_the_vacuum_eV": {"about": "An empty level within 1.2 eV of the vacuum is left out.", "r²SCAN+rVV10": {"free_adsorbate": {"highest_filled": -8.33}}}, "runs_below": "They are those on the slab with its adsorbate, and any that ran out of memory. The references' had like inputs, and are left out with their warnings. The first steps were stopped after six on purpose, which the DFT code can call a failure.", "run_times": ["relaxations with a learned potential, and not DFT (70 atoms): 18 s on one shared H100.", "search for poses with the learned potential PET-MAD-S 1.6.0 and D3 (70 atoms): 966 s on 16 vCPUs (Intel Xeon).", "r²SCAN+rVV10 first steps from several poses in the DFT code, 3 runs (70 atoms): 482 to 936 s each on 8 vCPUs (AMD EPYC, Intel Xeon).", "r²SCAN+rVV10 relaxation, 4 runs (70 atoms): 118 to 495 s each on 8 vCPUs (AMD EPYC, Intel Xeon).", "r²SCAN+rVV10 forces at displaced structures, for vibrations, in the DFT code (70 atoms): 2,934 s on 8 vCPUs (AMD EPYC).", "r²SCAN+rVV10 single point, 4 runs (70 atoms): 289 to 597 s each on 16 vCPUs (AMD EPYC).", "rev-vdW-DF2 relaxation (70 atoms): 311 s on 8 vCPUs (AMD EPYC).", "rev-vdW-DF2 single point (70 atoms): 107 s on 16 vCPUs (AMD EPYC).", "vdW-DF2 relaxation (70 atoms): 805 s on 8 vCPUs (AMD EPYC).", "vdW-DF2 single point (70 atoms): 129 s on 16 vCPUs (AMD EPYC)."]}